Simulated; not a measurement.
{"formula": "Ga2AlVO6", "space_group": "C2/c", "property": "phonon spectrum", "method": {"name": "harmonic phonons by finite displacements in r²SCAN+U", "program": "The DFT code for the forces and phonopy 4.13 for the interpolation, with our own scripts for the force constants and sums", "known_error": "In our tests of r²SCAN on magnetic insulators, mostly with a U, the highest optical frequency at Γ, without any longitudinal shift, was typically 1% from the measured one and at worst 35% (17 crystals), and the entropy, which lacks the spins' part, up to 22% too low (4)."}, "notes": ["The force constants are from frozen waves at 6 distinct wavevectors, on a superlattice that is at least 10 Å across.", "The LO–TO splitting is from Born charges and ε∞ found by perturbation theory with PBEsol+U, on the crystal as relaxed in PBEsol+U, with a U of 2.4 eV on V, so the longitudinal modes and the highest frequency are less sure than the rest.", "The optical frequencies at Γ are without the shift of the longitudinal modes.", "The sums over the modes are given whether or not the crystal survives to each temperature, and leave out anharmonicity, thermal expansion and the spins' part.", "An instability between the calculated wavevectors could be missed, as could a weak one to a uniform strain.", "The Debye temperature is that of a Debye spectrum with the same mean frequency, and can lie far from the usual one, which rests on the sound waves.", "The dispersion's lines are in the reciprocal axes of the conventional cell, and run from Γ up to the wave that doubles the primitive cell. A point with * is interpolated, which is least sure for the lowest branches, and can make a real mode imaginary. At ζ = 0 the longitudinal modes have their shift for that direction.", "Wavevectors q are in the reciprocal axes of the conventional cell.", "The remaining notes are on the crystal's structure and ground state.", "In our tests on oxides, the gap in r²SCAN with a U missed measured ones by 0.5 eV on average, and was about as often too wide as too narrow.", "r²SCAN+U can choose the wrong magnetic order, or give one to a crystal that really has none."], "values": {"has_imaginary_modes": false, "highest_frequency_cm-1": 812, "optical_frequencies_at_gamma_cm-1": [122, 145, 161, 164, 180, 184, 194, 196, 206, 233, 233, 260, 262, 265, 287, 293, 297, 297, 328, 333, 343, 356, 359, 390, 402, 427, 428, 432, 443, 449, 450, 453, 464, 476, 480, 480, 489, 518, 525, 562, 568, 579, 610, 631, 641, 645, 651, 658, 663, 670, 685, 693, 699, 736, 736, 741, 777], "highest_longitudinal_frequency_at_gamma_cm-1": 806, "frequencies_at_zone_boundary_cm-1": {"q = (1, 0, 0)": [89, 94, 135, 139, 141, 152, 179, 182, 194, 206, 210, 211, 220, 238, 247, 257, 271, 280, 283, 299, 313, 326, 328, 335, 340, 371, 386, 394, 418, 422, 424, 426, 446, 452, 454, 464, 471, 474, 485, 512, 524, 525, 569, 584, 595, 606, 630, 642, 648, 655, 657, 665, 696, 699, 717, 729, 733, 744, 772, 810], "q = (1/2, 1/2, 0)": [91, 92, 117, 122, 144, 172, 176, 178, 197, 198, 203, 211, 223, 230, 248, 258, 263, 274, 283, 287, 316, 319, 324, 346, 357, 375, 380, 404, 408, 428, 438, 443, 451, 459, 459, 468, 473, 476, 487, 515, 522, 534, 563, 568, 608, 622, 622, 636, 649, 656, 663, 680, 685, 693, 702, 712, 733, 753, 770, 806], "q = (0, 0, 1/2)": [121, 121, 133, 133, 144, 144, 179, 179, 190, 190, 205, 205, 230, 230, 248, 248, 250, 250, 277, 277, 298, 298, 367, 367, 371, 371, 392, 392, 413, 413, 419, 419, 435, 435, 459, 459, 485, 485, 496, 496, 551, 551, 601, 601, 610, 610, 625, 625, 639, 639, 669, 669, 695, 695, 721, 721, 745, 745, 757, 757], "q = (1/2, 1/2, 1/2)": [121, 126, 144, 149, 154, 162, 169, 174, 198, 200, 207, 221, 229, 231, 236, 253, 260, 266, 272, 288, 289, 311, 326, 359, 364, 370, 391, 395, 407, 414, 417, 425, 427, 432, 452, 465, 485, 486, 500, 521, 526, 549, 581, 605, 608, 613, 631, 635, 636, 639, 665, 667, 694, 711, 717, 725, 741, 750, 756, 765], "q = (1, 0, 1/2)": [122, 122, 141, 141, 172, 172, 186, 186, 197, 197, 213, 213, 218, 218, 233, 233, 262, 262, 302, 302, 308, 308, 349, 349, 372, 372, 390, 390, 404, 404, 412, 412, 423, 423, 453, 453, 476, 476, 506, 506, 544, 544, 587, 587, 617, 617, 629, 629, 639, 639, 655, 655, 714, 714, 726, 726, 742, 742, 766, 766]}, "dispersion_cm-1": {"(ζ, 0, 0)": {"ζ = 0": [0, 0, 0, 122, 145, 161, 169, 180, 185, 194, 196, 206, 233, 254, 260, 262, 287, 293, 294, 297, 297, 328, 333, 346, 356, 359, 390, 402, 427, 428, 432, 444, 450, 453, 453, 466, 476, 480, 480, 489, 525, 525, 562, 569, 604, 610, 641, 645, 651, 658, 663, 669, 685, 693, 699, 724, 736, 736, 777, 784], "ζ = 1/2*": [57, 65, 130, 133, 142, 159, 168, 175, 181, 194, 198, 209, 222, 242, 266, 270, 279, 280, 286, 302, 317, 322, 331, 342, 350, 357, 392, 393, 417, 428, 432, 434, 446, 454, 455, 464, 469, 479, 487, 499, 525, 528, 567, 569, 603, 605, 634, 643, 646, 657, 657, 675, 686, 695, 713, 727, 734, 740, 773, 799], "ζ = 1": [89, 94, 135, 139, 141, 152, 179, 182, 194, 206, 210, 211, 220, 238, 247, 257, 271, 280, 283, 299, 313, 326, 328, 335, 340, 371, 386, 394, 418, 422, 424, 426, 446, 452, 454, 464, 471, 474, 485, 512, 524, 525, 569, 584, 595, 606, 630, 642, 648, 655, 657, 665, 696, 699, 717, 729, 733, 744, 772, 810]}, "(0, ζ, 0)": {"ζ = 0": [0, 0, 0, 122, 145, 161, 164, 180, 184, 194, 196, 206, 233, 233, 262, 262, 265, 293, 294, 297, 298, 328, 333, 343, 359, 359, 390, 402, 428, 430, 432, 443, 449, 450, 464, 469, 476, 480, 489, 518, 525, 557, 562, 579, 610, 612, 631, 641, 645, 658, 663, 670, 675, 685, 694, 703, 736, 741, 777, 806], "ζ = 1/2*": [67, 87, 122, 136, 144, 154, 169, 176, 186, 199, 216, 217, 220, 234, 252, 252, 260, 277, 287, 290, 314, 314, 331, 342, 353, 378, 381, 402, 404, 422, 442, 448, 457, 461, 463, 465, 465, 474, 484, 511, 529, 544, 562, 582, 603, 617, 623, 637, 648, 657, 666, 670, 687, 693, 701, 711, 733, 757, 764, 812], "ζ = 1": [89, 94, 135, 139, 141, 152, 179, 182, 194, 206, 210, 211, 220, 238, 247, 257, 271, 280, 283, 299, 313, 326, 328, 335, 340, 371, 386, 394, 418, 422, 424, 426, 446, 452, 454, 464, 471, 474, 485, 512, 524, 525, 569, 584, 595, 606, 630, 642, 648, 655, 657, 665, 696, 699, 717, 729, 733, 744, 772, 810]}, "(0, 0, ζ)": {"ζ = 0": [0, 0, 0, 122, 145, 161, 165, 180, 186, 194, 196, 206, 233, 233, 260, 262, 266, 287, 293, 297, 297, 328, 333, 347, 356, 359, 390, 406, 427, 428, 432, 444, 450, 453, 459, 476, 480, 480, 480, 489, 525, 562, 568, 569, 589, 610, 641, 645, 651, 658, 663, 670, 685, 693, 699, 725, 736, 736, 772, 777], "ζ = 1/4*": [67, 72, 124, 127, 142, 160, 170, 178, 192, 194, 196, 200, 218, 237, 246, 251, 258, 274, 286, 291, 298, 316, 333, 356, 371, 378, 390, 404, 415, 427, 429, 434, 437, 443, 454, 461, 473, 481, 496, 498, 538, 555, 584, 588, 593, 614, 636, 638, 649, 650, 664, 666, 681, 705, 711, 724, 733, 741, 762, 774], "ζ = 1/2": [121, 121, 133, 133, 144, 144, 179, 179, 190, 190, 205, 205, 230, 230, 248, 248, 250, 250, 277, 277, 298, 298, 367, 367, 371, 371, 392, 392, 413, 413, 419, 419, 435, 435, 459, 459, 485, 485, 496, 496, 551, 551, 601, 601, 610, 610, 625, 625, 639, 639, 669, 669, 695, 695, 721, 721, 745, 745, 757, 757]}}, "density_of_states": {"bin_width_cm-1": 50, "percent_of_modes": [0, 1, 6, 9, 9, 9, 5, 7, 10, 9, 5, 4, 9, 6, 7, 4, 0]}, "mean_frequency_cm-1": 424, "mean_frequency_by_element_cm-1": {"Ga": 255, "Al": 403, "V": 310, "O": 504}, "debye_temperature_of_the_mean_frequency_K": 814, "widest_gap_cm-1": 0, "zero_point_energy_meV_per_atom": 78.9, "vibrational_free_energy_meV_per_atom": {"50 K": 79, "100 K": 78, "200 K": 72, "298 K": 60, "600 K": -10, "1000 K": -158}, "vibrational_entropy_J_per_K_mol_atoms": {"50 K": 0.5, "100 K": 2.6, "200 K": 8.8, "298 K": 14.9, "600 K": 29.1, "1000 K": 41.1}, "isochoric_heat_capacity_J_per_K_mol_atoms": {"50 K": 1.4, "100 K": 5.4, "200 K": 12.9, "298 K": 17.5, "600 K": 22.6, "1000 K": 24.0}, "isochoric_specific_heat_at_298_K_J_per_g_K": 0.558, "mean_on_site_force_constant_N_per_m": {"Ga": 366, "Al": 288, "V": 347, "O": 270}, "rms_displacement_along_one_axis_at_298_K_Å": {"Ga": 0.062, "Al": 0.061, "V": 0.058, "O": 0.069}, "rms_displacement_along_one_axis_at_0_K_Å": {"Ga": 0.035, "Al": 0.043, "V": 0.037, "O": 0.051}, "rms_displacement_by_axis_at_298_K_Å": {"Ga": {"a": 0.061, "b": 0.064, "c": 0.061}, "Al": {"a": 0.064, "b": 0.062, "c": 0.058}, "V": {"a": 0.064, "b": 0.056, "c": 0.055}, "O": {"a": 0.072, "b": 0.07, "c": 0.066}}}, "structure": {"cell": {"a": 9.393, "b": 8.611, "c": 5.131, "beta": 97.61}, "sites": [["Ga", "8f", 0.1886, 0.0963, 0.2981], ["Al", "4e", 0, 0.7685, 0.25], ["V", "4e", 0, 0.4091, 0.25], ["O", "8f", 0.1057, 0.2517, 0.089], ["O", "8f", 0.1121, 0.4044, 0.6277], ["O", "8f", 0.129, 0.0879, 0.6292]], "relaxed_in": "r²SCAN+U (U = 1 eV on V)", "starting_structure": "a calculated one from the Alexandria database"}, "ground_state": {"method": "r²SCAN+U", "program": "dft", "energy_above_hull_meV_per_atom": 0, "magnetic_order": "antiferromagnetic"}, "notes_on_the_results": {"notes": ["The zone's boundary is listed only where a wave doubles the cell. The softest mode there has 43% of its kinetic energy on Ga, 31% on O and 17% on V, and moves the atoms mostly along b.", "The spectrum has no gap wider than 6 cm⁻¹.", "The forces are those of its calculated antiferromagnetic order at 0 K."]}, "run_times": {"this_property": ["r²SCAN+U single point, 139 runs (spin-polarised): from 26 s (20 atoms, 128 k-points) to 1.9 min (40 atoms, 64 k-points) on 16 vCPUs, summing to 2.4 h.", "PBEsol+U single point, 4 runs (20 atoms, spin-polarised): from 13 s (30 k-points, light settings) to 33 s (48 k-points) on 4 vCPUs (AMD EPYC), summing to 77 s.", "PBEsol+U single point (20 atoms, 196 k-points, spin-polarised): 23 s on 16 vCPUs (AMD EPYC).", "PBEsol+U search for the lowest filling of the orbitals, 2 runs (20 atoms, 12 k-points, spin-polarised, light settings): 11 to 42 s each on 4 vCPUs (AMD EPYC).", "PBEsol+U relaxation (20 atoms, 48 k-points, spin-polarised, 5 steps): 16 s on 16 vCPUs (AMD EPYC).", "PBEsol+U single point with band energies, 2 runs (20 atoms, 196 k-points, spin-polarised): 20 s (bands at 10 k-points) and 32 s (bands at 80 k-points) on 16 vCPUs (AMD EPYC).", "PBEsol+U DFPT permittivity and Born charges with their ground state (20 atoms, 90 k-points, further k-points of its own for the field's response, spin-polarised): 77 s on 16 vCPUs (AMD EPYC).", "phonopy, phonon spectrum and thermal properties from given force constants (20 atoms): 7 s on 4 vCPUs (AMD EPYC).", "phonopy, phonon density of states from given force constants (20 atoms): 3 s on 4 vCPUs (AMD EPYC).", "phonopy, phonon dispersion from given force constants (20 atoms): 1 s on 4 vCPUs (AMD EPYC).", "Together these used 39 vCPU-hours."]}}